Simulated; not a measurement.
{"formula": "Ag2ZnF5", "space_group": "Cc", "property": "infrared spectrum", "method": {"name": "r²SCAN, from the harmonic vibrations at Γ and the Born charges, with those charges from Berry phases, and with the electronic permittivity in HSE06", "program": "dft", "known_error": "In our tests of r²SCAN on 200 measured infrared and Raman lines of 41 crystals, half of the frequencies were within 1.6% and nine in ten within 7%, soft ones worst, but no intensity was compared with a measurement; none of those tests was on a magnet."}, "notes": ["By symmetry, the optical modes are 22A′ + 23A″, seen in both Raman and infrared spectra.", "Only a few kinds of bond are examined in naming a mode's motion, so it may also stretch others.", "The lines are at their harmonic, transverse frequencies, and a negative one is imaginary. Stability away from Γ wasn't calculated. Intensities are areas, averaged over directions and for a mole of the formula as it's written. A relative one has the largest as 100. Brackets give the direction of the field that is absorbed. Only the main shares of the kinetic energy are given.", "The remaining notes are on the crystal's structure and ground state.", "r²SCAN can choose the wrong magnetic order, or give one to a crystal that really has none."], "caution": "Some of these results are doubtful; see the notes after them.", "structure": {"cell": {"a": 11.862, "b": 5.494, "c": 7.433, "beta": 116.28}, "sites": [["Ag", "4a", 0, 0.0047, 0], ["Ag", "4a", 0.18, 0.4784, 0.8236], ["Zn", "4a", 0.3155, 0.0116, 0.1145], ["F", "4a", 0.1269, 0.1952, 0.4358], ["F", "4a", 0.1946, 0.2744, 0.0996], ["F", "4a", 0.2946, 0.131, 0.845], ["F", "4a", 0.3782, 0.3048, 0.5863], ["F", "4a", 0.4706, 0.2189, 0.2335]], "relaxed_in": "r²SCAN", "starting_structure": "a calculated one from the Alexandria database"}, "values": {"infrared_active_lines": 45, "strongest_line_cm-1": null}, "ground_state": {"method": "r²SCAN", "program": "dft", "energy_above_hull_meV_per_atom": 39, "magnetic_order": "ferromagnetic", "kind_of_order_is_decided_in_this_method": false}, "notes_on_the_results": {"notes": ["Those differ slightly, which adds to the error of any difference between the runs, and can by itself fail a check.", "In our tests HSE06's electronic permittivity was 5% below the measured one in MnO, and 7 to 25% below PBEsol+U's in four oxides. In r²SCAN the gap is only 0.29 eV, under the 0.3 eV that we ask of an infrared spectrum. So the spectrum's numbers are only as calculated, and the instability is unsure too. None but the number of lines counts as a value.", "The second strongest line, at 228 cm⁻¹, is 93% as strong as the strongest, so a small error could make them change places.", "The Born charges, as means over directions and each element's atoms, are 1.56 for Ag, 2.72 for Zn and −1.17 for F. A line's dipole needn't follow from the mean Born charges, since their principal values run from 0.32 to 2.21 for Ag, from 2.09 to 3.10 for Zn and from −3.46 to 1.76 for F.", "An imaginary frequency means that in r²SCAN the crystal would distort along that vibration. Moving the atoms along the vibration at 38i cm⁻¹ would lower the space group to P1.", "The remaining notes are on the crystal's structure and ground state.", "The magnetic order is undecided, since the lowest states are too close to rank with confidence.", "Without a U, the gap in r²SCAN of a compound with moments on an open d shell can be several times too narrow."]}, "run_times": {"this_property": ["r²SCAN finite-difference Γ-point phonons with their ground state (16 atoms, 200 k-points, spin-polarised): 27 min on 16 vCPUs (Intel Xeon).", "r²SCAN single point with Berry-phase polarisation, 49 runs (16 atoms, 245 k-points, spin-polarised): 20 s to 1.9 min each on 16 vCPUs, summing to 51 min.", "HSE06 single point (16 atoms, 36 k-points, spin-polarised): 36 s on 16 vCPUs (AMD EPYC).", "HSE06 DFPT permittivity and Born charges with their ground state (16 atoms, 36 k-points, further k-points of its own for the field's response, spin-polarised): 4.7 min on 32 vCPUs (AMD EPYC).", "r²SCAN finite-difference Γ-point phonons with their ground state (16 atoms, 768 k-points, spin-polarised): 60 min on 16 vCPUs (AMD EPYC).", "Together these used 39 vCPU-hours."]}}